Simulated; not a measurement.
{"formula": "SnTe2", "space_group": "R-3m", "property": "Mössbauer parameters", "of": {"nucleus": "119Sn"}, "method": {"name": "r²SCAN+rVV10", "program": "dft", "known_error": "In our tests its isomer shifts missed 27 measured ones by 0.12 mm/s on average, and its splittings were typically a quarter off, and too large for tin(II)."}, "notes": ["The parameters are for atoms at rest. Velocities are for the γ ray of 23.87 keV. The splitting has the sign of eQVzz, for the excited level's tabulated quadrupole moment Q of −132 mb (Stone, IAEA, INDC(NDS)-0833, 2021).", "The isomer shift is against CaSnO₃ or SnO₂, from the density at the nucleus by a straight line that is fitted to the measured shifts of 27 sites. How well it ranks similar crystals hasn't been tested.", "Spin–orbit coupling is left out, which can move the gradients at and beside Sn and Te. In our tests it moved some heavy elements' by next to nothing, and Bi's in Bi₂Se₃ by over half."], "values": {"sites": {"Sn": {"isomer_shift_mm_per_s": 1.98, "quadrupole_splitting_mm_per_s": -0.12, "Vzz_1e21_V_per_m2": 1.49, "asymmetry": 0, "Vzz_axis": "along c"}}}, "structure": {"cell": {"a": 4.181, "c": 37.547}, "sites": [["Sn", "6c", 0, 0, 0.0811], ["Te", "6c", 0, 0, 0.2061], ["Te", "6c", 0, 0, 0.3679]], "relaxed_in": "r²SCAN+rVV10", "starting_structure": "a calculated one from the Open Quantum Materials Database"}, "ground_state": {"method": "r²SCAN+rVV10", "program": "dft", "energy_above_hull_meV_per_atom": 49, "magnetic_order": "none"}, "notes_on_the_results": {"notes": ["At Sn, a coarser mesh of k-points changes the quadrupole splitting by 0.01 mm/s.", "By Löwdin's projections, Sn's valence shell holds 1.47 s and 2.29 p electrons, of which the p orbital along the axis of Vzz holds 0.75 electrons, and the two across it 0.77 each on average. These counts move charge from anions to cations, so they compare only between sites with like neighbours, and to about 0.03 electron. In our tests an imbalance of under 0.2 electron followed the gradient poorly. In a few test crystals an s electron was worth about +3.6 mm/s of shift, and a p electron −0.4.", "The remaining notes are on the crystal's structure and ground state.", "Another structure of this formula, one built by analogy with a form of SnS₂, in space group P6_3mc, lies 6 meV per atom below the crystal."]}, "run_times": {"this_property": ["r²SCAN+rVV10 single point with electric field gradients, 2 runs (6 atoms): 10 s (1,024 k-points) and 19 s (2,700 k-points) on 16 vCPUs (Intel Xeon).", "r²SCAN+rVV10 single point (6 atoms, 578 k-points): 41 s on 4 vCPUs (Intel Xeon).", "Together these used 10 vCPU-minutes."]}}